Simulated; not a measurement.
{"formula": "ZnGeP2", "space_group": "I-42d", "property": "the gap's shift by zero-point motion and by warming, and its slope", "method": {"name": "the gap with temperature, starting from the crystal as relaxed in r²SCAN", "program": "VASP 6.6.1; our DFT code; the learned potential PET-OMAD; the learned potential PET-MAD", "settings": {"functional": "r2SCAN"}, "run_in": "r²SCAN", "by_quantity": ["band gap: r²SCAN's gap plus its shift to 300 K, by r²SCAN's harmonic phonons, and in part a learned potential's expansion of a structure that it relaxed and DFT didn't", "slope of the gap with temperature, zero-point shift of the gap: r²SCAN's harmonic phonons, and in part a learned potential's expansion of a structure that it relaxed and DFT didn't"], "in_general": "Second-order perturbation theory (Allen, Heine and Cardona, non-adiabatic) shifts the ground state's band edges by PBEsol's or r²SCAN's harmonic phonons, corrected for long polar waves. Thermal expansion comes from a learned potential, which relaxes the crystal itself, and its effect from the ground state's method. Anharmonicity, spin–orbit coupling and excitons are omitted. PBE's zero-point shifts mostly lie within 25% of measured ones (Miglio and others, 2020), and slopes are usually too gentle. A run that names no functional takes r²SCAN where the tool allows that for the crystal, and otherwise PBEsol. In our tests on 15 crystals, r²SCAN's zero-point shifts were 40% over measured ones at the median. PBEsol's shifts are ABINIT's or Quantum ESPRESSO 7.5's, with our own pseudopotentials. r²SCAN's are VASP's, from displaced supercells. Our scripts join the sums and work out α, the expansion, supercells' force constants and, outside ABINIT, the longest waves."}, "values": {"zero-point_shift_of_the_gap_with_r²SCAN's_phonons_in_meV": -61, "shift_of_the_gap_at_300_K_from_the_static_crystal's_with_r²SCAN's_phonons_in_meV": -119, "change_of_the_gap_with_temperature_near_300_K_with_r²SCAN's_phonons_in_meV/K": -0.301, "change_of_the_gap_with_temperature_near_300_K_at_a_fixed_lattice_with_r²SCAN's_phonons_in_meV/K": -0.324, "zero-point_shift_of_the_gap_at_a_fixed_lattice_with_r²SCAN's_phonons_in_meV": -68, "shift_of_the_gap_at_300_K_at_a_fixed_lattice_with_r²SCAN's_phonons_in_meV": -129, "band_gap_at_300_K_with_r²SCAN's_phonons_in_eV": 1.31, "Fröhlich_coupling_α_of_the_more_strongly_coupled_carrier_with_r²SCAN's_phonons": 0.1}, "structure": {"cell": {"a": 5.447, "c": 10.73}, "sites": [["Zn", "4a", 0, 0, 0], ["Ge", "4b", 0, 0, 0.5], ["P", "8d", 0.2542, 0.25, 0.125]], "relaxed_in": "r²SCAN", "starting_structure": "a measured one from the Crystallography Open Database"}, "notes_on_the_results": {"notes": ["The gap with temperature, by the non-adiabatic theory of Allen, Heine and Cardona in VASP, with r²SCAN's electrons and harmonic phonons in the ground state's own cell. Between the ground state's band edges this calculation has a gap of 1.44 eV.", "At a fixed lattice, zero-point motion moves the valence edge (at Γ) by +21 meV and the conduction edge (at a point near k = (0.14, 0, 1)) by −47, and so the gap by −68. At 300 K these are +36, −93 and −129 meV.", "For comparison, the long-range field of polar phonons alone would bind a hole by 6 meV (α = 0.13, with ⟨√m⟩² = 0.37 electron masses), and an electron by 6 meV (α = 0.14, with ⟨√m⟩² = 0.4 electron masses). That is Fröhlich's αħω, with ε∞ = 10.6, ε₀ = 12.2 and a mean polar phonon of 46 meV. The Born charges and ε∞ are by perturbation theory in our DFT code, with r²SCAN.", "The phonons' mean energy is 30 meV. The atoms' root mean square displacements along one axis at 0 and 300 K are, in pm: P 4.7 and 7.9; Zn 4.5 and 9.2; Ge 3.9 and 7.7.", "The thermal expansion is by the quasi-harmonic approximation to first order, in the learned potential PET-OMAD, on a structure that the potential relaxed and DFT didn't. Put on the ground state's own cell, it changes the volume by +0.49% at 0 K and +0.71% at 300 K, by which temperature it has changed a by +0.22% and c by +0.27%. In r²SCAN that moves the gap by +7 and +10 meV, with a slope of +0.023 meV/K near 300 K. A second learned potential, PET-MAD, gives its own expansion, likewise of a structure that it relaxed, by which the gap in r²SCAN moves by +6 and +9 meV, with a slope of +0.021 meV/K. Such potentials' expansions are typically 10 to 20% off measurement, and they often err on which axis expands more.", "In all, the gap lies −61 meV from the static crystal's at 0 K, and −119 meV at 300 K. Near 300 K it changes by −0.301 meV/K: −0.324 by vibrations and +0.023 by expansion. With r²SCAN's static gap of 1.43 eV, that leaves 1.31 eV at 300 K.", "The phonons were calculated in one supercell, of 64 atoms and with one wave vector for its electrons, and interpolated to a mesh of 14×14×14, with a correction for longer polar waves. Halving that mesh moves the shifts at 0 and 300 K by 4 and 1 meV, and the slope by 0.02 meV/K."], "on_the_method": {"caveats": ["A second learned potential, PET-MAD, gives its own expansion, likewise of a structure that it relaxed, by which the gap in r²SCAN moves by +6 and +9 meV, with a slope of +0.021 meV/K. Such potentials' expansions are typically 10 to 20% off measurement, and they often err on which axis expands more."]}}, "run_times": {"this_calculation": ["Our DFT code, r²SCAN single point, 8 runs (8 atoms): from 4 s (5×5×5 k-mesh) to 18 s (245 k-points) on 4 vCPUs (Intel Xeon), summing to 83 s.", "Our DFT code, r²SCAN DFPT permittivity and Born charges with their ground state (8 atoms, 5×5×5 k-mesh, 6×6×6 k-mesh for the field's response in a reduced basis): 2.5 min on 16 vCPUs (Intel Xeon).", "The learned potential PET-OMAD, relaxation, and quasi-harmonic phonons in supercells (8-atom unit cell): 1.8 min on 4 vCPUs (AMD EPYC).", "Our DFT code, r²SCAN single point with band energies, 11 runs (8 atoms, 75 k-points): from 4 s (bands at 1 k-point) to 20 s (bands at 42 k-points) on 4 vCPUs (Intel Xeon), summing to 94 s.", "The learned potential PET-MAD, relaxation, and quasi-harmonic phonons in supercells (8-atom unit cell): 2.7 min on 4 vCPUs (AMD EPYC)."]}}